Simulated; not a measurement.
{"material": "amorphous SiO₂/largely crystalline HfO₂ with an oxide layer of 75% Sc and 25% La", "family": "dipole layers between amorphous silica and largely crystalline hafnia", "design": {"dopant": "La", "codopant": "Sc", "share": 75}, "added_cations_1e14_per_cm2": {"La": 1.81, "Sc": 5.44}, "method": "Learned potentials made this structure. NEP89 quenched the two films, and PET-MAD relaxed them, and then, with every mass set to 25 u, melted the middle of the stack at 5000 K, held it at 3200 K for 4.5 ps, cooled it to 1400 K in 9 ps and then to 100 K, and relaxed it. r²SCAN at 500 eV (PAW, Γ point, dipole correction) then relaxed it for up to 12 steps, towards 0.12 eV/Å. Atoms tagged 0 stayed where the potentials put them, and those tagged 2 moved as one body. The undoped stacks' and crystalline oxides' values were calculated beforehand in the DFT code, with the same PAW files. A threshold shift is the vacuum step of a blank, which is the same stack with a layer of HfO₂, less this stack's.", "check_against_measurements": "This method missed its check: for six elements, differences between mean shifts were 0.32 V off, where 0.25 was allowed and predicting no change gives 0.44. That supports a large change's direction, and not its size. The other quantities are unchecked. Measured with Sc alone, in other stacks: −0.05 V for a whole film of its oxide, with fixed charge taken out (Adachi et al., ECS Transactions 11(4), 157, 2007).", "limits": "There is no silicon channel, gate metal or fixed charge, and the layer was put at the interface by hand. The potentials have no explicit long-range electrostatics. PET-MAD's energies favour large dipoles more than r²SCAN's do, so it probably exaggerates differences between layers. The slab's free faces can set its gap. The melt's height is fixed by an assumed volume for each oxide, which the added thickness mostly repeats.", "note": "This is one small glass. Its step scatters from glass to glass by 0.6 to 1.2 V, depending on the layer, so only the mean of many is a prediction. A state's shares are as the DFT code divides it among the atoms, and another division would give other shares.", "zero_of_the_shifts": "The blank only adds HfO₂ to HfO₂, which should shift nothing, yet its vacuum step lies 0.26 ± 0.05 V from that of the stack with no layer, for an unknown cause. So the zero of these shifts is unsure by about that much, and those from the blank were mostly more negative than the measured ones.", "threshold_shift_of_all_cells_V": {"mean": -0.344, "standard_error": 0.061, "cells": 128, "mean_from_the_stack_with_no_layer": -0.079}, "r2SCAN": {"vacuum_step_hafnia_less_silica_eV": -1.861, "slab_gap_eV": 3.864, "highest_filled_state_shares": {"O": 0.94, "Si": 0.0, "Hf": 0.02, "La": 0.01, "Sc": 0.04}, "lowest_empty_state_shares": {"O": 0.22, "Si": 0.0, "Hf": 0.04, "La": 0.01, "Sc": 0.72}, "threshold_shift_V": 0.77, "largest_force_left_eV_per_angstrom": 0.111, "dopants": {"La": {"effective_coordination_number": 3.68, "oxygen_bond_angstrom": 2.327, "share_of_its_oxygens_on_Si": 0.43, "share_of_its_oxygens_on_Hf": 0.29}, "Sc": {"effective_coordination_number": 4.84, "oxygen_bond_angstrom": 2.078, "share_of_its_oxygens_on_Si": 0.3, "share_of_its_oxygens_on_Hf": 0.7}}, "Si_O_Si_bridges": 43, "oxygens_on_one_Si": 10, "O_O_bonds": 0}, "structure_from_the_learned_potentials": {"cell_angstrom": [10.5, 10.5, 29.0], "elements": "O O O Si O O Si Si O O O O O O Si O O Si Si O O O Si O O Si Si Si Si O O O Si Si O O O O O O O O O Si O Si O O O O O O Si Si Si O Si O Si O Si O O Si O Si Si O O O O O O O Hf Hf O O O Hf O O O Hf O Hf Hf O O O O Hf O Hf O O Hf O Hf O Hf O O Hf O Hf O O O O O O Hf O O O O Hf Hf Hf O O O O O Hf O Hf O O O Hf Hf Hf O O Hf O Hf O O O O O O La O O Sc Sc Sc Sc O O O O La Sc O Sc O O O O", "tags": "01010100010011000111100111110000001010000111001100110011100000001111001121211112211112222111111121111222212212222111221122211112121121122122112111111111111111111111", "positions_angstrom": [[1.491, 1.993, 8.771], [6.142, 7.39, 15.71], [9.067, 2.102, 5.266], [1.8, 9.026, 11.183], [9.126, 8.83, 7.423], [4.472, 7.588, 13.734], [10.117, 4.784, 8.147], [3.852, 3.66, 6.434], [1.049, 8.034, 7.49], [0.441, 1.679, 16.996], [8.272, 7.332, 5.423], [5.706, 0.946, 7.992], [7.684, 2.182, 9.669], [0.342, 10.104, 8.913], [5.2, 6.271, 7.049], [8.322, 10.027, 5.228], [3.523, 3.583, 7.995], [0.86, 0.869, 9.728], [2.935, 7.393, 13.233], [2.691, 8.86, 12.531], [9.004, 7.465, 14.857], [2.605, 4.09, 5.522], [10.39, 8.672, 8.426], [1.875, 0.14, 10.831], [3.162, 1.235, 17.244], [9.071, 2.83, 10.304], [6.584, 9.194, 10.828], [10.116, 3.402, 13.074], [1.323, 4.971, 5.897], [8.034, 4.657, 5.619], [4.728, 7.453, 6.043], [4.507, 6.543, 8.496], [7.152, 0.854, 8.744], [3.943, 8.838, 6.339], [2.608, 8.098, 10.089], [4.949, 4.838, 6.345], [9.738, 4.237, 9.674], [9.481, 3.463, 7.443], [6.614, 1.457, 5.547], [8.233, 0.871, 7.525], [0.058, 4.29, 5.157], [7.234, 10.04, 9.604], [0.203, 2.054, 13.798], [4.01, 7.969, 9.196], [1.112, 4.947, 7.525], [1.286, 8.006, 5.877], [10.12, 1.592, 10.424], [3.839, 2.029, 10.123], [4.82, 10.1, 5.912], [6.773, 6.34, 7.31], [9.213, 4.141, 14.213], [9.895, 7.647, 9.577], [9.26, 3.594, 5.826], [5.319, 1.043, 6.402], [2.823, 2.943, 9.303], [3.432, 1.276, 14.547], [2.369, 4.508, 11.938], [9.29, 6.03, 7.508], [9.034, 8.709, 5.799], [0.013, 8.662, 5.149], [8.076, 6.075, 6.426], [2.578, 8.879, 5.489], [1.52, 6.485, 5.4], [8.101, 0.973, 5.902], [7.916, 8.341, 11.298], [5.382, 6.491, 14.56], [9.454, 7.754, 11.145], [0.262, 8.689, 11.62], [3.565, 8.89, 7.918], [4.25, 2.17, 6.006], [0.857, 4.275, 12.524], [6.053, 10.118, 12.014], [6.905, 5.384, 23.144], [2.547, 3.712, 19.925], [4.193, 5.621, 23.244], [6.518, 3.898, 17.846], [6.526, 5.781, 13.702], [4.86, 0.608, 19.363], [2.332, 4.152, 10.338], [4.31, 1.718, 23.284], [8.217, 0.27, 23.286], [4.922, 3.466, 19.124], [0.64, 6.629, 16.527], [8.775, 8.904, 19.209], [6.215, 0.162, 15.672], [6.974, 7.312, 22.458], [1.411, 3.577, 21.675], [5.271, 7.334, 23.677], [10.491, 3.502, 23.264], [5.0, 9.195, 17.522], [2.426, 8.869, 18.421], [1.494, 1.758, 15.294], [7.696, 8.985, 17.381], [1.282, 7.199, 18.362], [8.22, 1.542, 20.955], [4.799, 7.297, 19.34], [9.567, 9.092, 23.079], [10.134, 7.199, 19.498], [4.142, 9.15, 19.427], [9.824, 3.83, 19.003], [3.497, 2.031, 19.046], [8.034, 8.07, 23.851], [8.32, 6.194, 21.313], [9.183, 5.121, 22.838], [5.7, 1.968, 21.851], [3.856, 5.375, 19.361], [2.724, 2.128, 22.202], [4.903, 5.408, 21.43], [2.078, 0.714, 19.678], [2.339, 5.034, 22.681], [2.988, 0.01, 23.443], [8.492, 9.025, 21.369], [6.395, 3.89, 21.696], [1.754, 10.043, 15.819], [3.228, 9.407, 21.191], [2.276, 6.591, 20.151], [10.266, 6.781, 23.324], [4.182, 8.948, 22.914], [0.2, 8.433, 15.476], [6.228, 7.237, 17.797], [4.64, 3.669, 23.759], [5.501, 0.029, 23.404], [8.028, 3.308, 22.742], [9.967, 0.17, 19.1], [7.534, 7.299, 19.292], [8.838, 5.537, 19.459], [5.23, 5.486, 17.771], [9.394, 1.813, 22.621], [5.771, 2.4, 13.492], [0.215, 0.364, 23.231], [7.316, 4.101, 19.945], [9.147, 2.024, 19.25], [6.837, 0.128, 21.778], [1.144, 0.039, 17.881], [2.284, 3.586, 15.461], [2.886, 7.362, 23.14], [1.696, 0.232, 21.71], [7.198, 10.143, 19.614], [1.303, 6.839, 21.932], [5.808, 8.782, 21.511], [0.276, 1.898, 21.099], [0.058, 5.129, 21.263], [0.845, 8.808, 22.047], [5.926, 3.218, 16.052], [3.405, 3.561, 12.734], [4.32, 1.166, 12.094], [4.224, 5.439, 15.066], [1.889, 7.298, 14.483], [4.012, 10.41, 15.916], [6.47, 0.185, 17.877], [8.499, 5.947, 13.677], [2.241, 5.555, 15.812], [0.018, 8.828, 17.504], [9.347, 9.959, 15.17], [9.422, 6.433, 12.024], [7.795, 5.436, 17.642], [7.465, 2.072, 14.742], [7.658, 9.02, 15.385], [5.274, 8.422, 10.137], [4.331, 3.364, 14.58], [2.731, 6.1, 12.256], [8.948, 3.147, 11.919], [7.607, 2.01, 17.91], [2.644, 5.742, 17.766]]}, "structure_after_r2SCAN": {"cell_angstrom": [10.5, 10.5, 29.0], "elements": "O O O Si O O Si Si O O O O O O Si O O Si Si O O O Si O O Si Si Si Si O O O Si Si O O O O O O O O O Si O Si O O O O O O Si Si Si O Si O Si O Si O O Si O Si Si O O O O O O O Hf Hf O O O Hf O O O Hf O Hf Hf O O O O Hf O Hf O O Hf O Hf O Hf O O Hf O Hf O O O O O O Hf O O O O Hf Hf Hf O O O O O Hf O Hf O O O Hf Hf Hf O O Hf O Hf O O O O O O La O O Sc Sc Sc Sc O O O O La Sc O Sc O O O O", "tags": "01010100010011000111100111110000001010000111001100110011100000001111001121211112211112222111111121111222212212222111221122211112121121122122112111111111111111111111", "positions_angstrom": [[1.491, 1.993, 8.771], [6.075, 7.196, 15.568], [9.067, 2.102, 5.266], [1.753, 9.001, 11.165], [9.126, 8.83, 7.423], [4.408, 7.494, 13.652], [10.117, 4.784, 8.147], [3.852, 3.66, 6.434], [1.049, 8.034, 7.49], [0.334, 1.514, 16.896], [8.272, 7.332, 5.423], [5.706, 0.946, 7.992], [7.675, 2.191, 9.647], [0.327, 10.106, 8.917], [5.2, 6.271, 7.049], [8.322, 10.027, 5.228], [3.523, 3.583, 7.995], [0.846, 0.874, 9.725], [2.874, 7.309, 13.15], [2.653, 8.805, 12.498], [8.878, 7.338, 14.695], [2.605, 4.09, 5.522], [10.39, 8.672, 8.426], [1.829, 0.125, 10.848], [3.056, 1.053, 17.077], [9.057, 2.84, 10.281], [6.576, 9.155, 10.827], [10.067, 3.342, 13.057], [1.323, 4.971, 5.897], [8.034, 4.657, 5.619], [4.728, 7.453, 6.043], [4.507, 6.543, 8.496], [7.152, 0.854, 8.744], [3.943, 8.838, 6.339], [2.575, 8.097, 10.063], [4.949, 4.838, 6.345], [9.734, 4.245, 9.67], [9.481, 3.463, 7.443], [6.614, 1.457, 5.547], [8.233, 0.871, 7.525], [0.058, 4.29, 5.157], [7.215, 10.061, 9.639], [0.106, 1.962, 13.744], [3.99, 7.96, 9.189], [1.112, 4.947, 7.525], [1.286, 8.006, 5.877], [10.108, 1.602, 10.416], [3.838, 1.969, 10.063], [4.82, 10.1, 5.912], [6.773, 6.34, 7.31], [9.155, 4.072, 14.19], [9.911, 7.631, 9.562], [9.26, 3.594, 5.826], [5.319, 1.043, 6.402], [2.824, 2.914, 9.284], [3.352, 1.129, 14.419], [2.323, 4.429, 11.9], [9.29, 6.03, 7.508], [9.034, 8.709, 5.799], [0.013, 8.662, 5.149], [8.076, 6.075, 6.426], [2.578, 8.879, 5.489], [1.52, 6.485, 5.4], [8.101, 0.973, 5.902], [7.898, 8.276, 11.256], [5.293, 6.334, 14.414], [9.436, 7.699, 11.117], [0.226, 8.646, 11.632], [3.565, 8.89, 7.918], [4.25, 2.17, 6.006], [0.825, 4.208, 12.532], [6.042, 10.006, 12.064], [6.763, 5.206, 22.975], [2.401, 3.546, 19.76], [4.051, 5.443, 23.075], [6.397, 3.722, 17.72], [6.406, 5.629, 13.514], [4.719, 0.437, 19.201], [2.285, 4.095, 10.306], [4.168, 1.541, 23.114], [8.075, 0.092, 23.117], [4.78, 3.28, 18.973], [0.514, 6.458, 16.345], [8.632, 8.715, 19.039], [6.083, 0.006, 15.531], [6.833, 7.134, 22.288], [1.269, 3.399, 21.506], [5.13, 7.156, 23.508], [10.349, 3.324, 23.094], [4.863, 9.024, 17.356], [2.292, 8.685, 18.257], [1.425, 1.604, 15.209], [7.568, 8.832, 17.22], [1.149, 7.021, 18.187], [8.083, 1.36, 20.78], [4.669, 7.123, 19.174], [9.426, 8.914, 22.91], [9.999, 7.017, 19.322], [4.008, 8.971, 19.26], [9.692, 3.643, 18.861], [3.353, 1.855, 18.88], [7.892, 7.892, 23.681], [8.178, 6.016, 21.144], [9.042, 4.943, 22.668], [5.558, 1.79, 21.681], [3.719, 5.2, 19.194], [2.582, 1.95, 22.032], [4.762, 5.23, 21.26], [1.942, 0.539, 19.513], [2.197, 4.856, 22.512], [2.846, -0.168, 23.274], [8.35, 8.847, 21.199], [6.253, 3.712, 21.526], [1.627, 9.896, 15.665], [3.086, 9.236, 21.019], [2.141, 6.424, 19.985], [10.125, 6.603, 23.154], [4.041, 8.77, 22.744], [0.075, 8.283, 15.311], [6.105, 7.05, 17.641], [4.499, 3.491, 23.589], [5.359, -0.149, 23.234], [7.886, 3.13, 22.573], [9.851, -0.047, 18.97], [7.404, 7.117, 19.125], [8.711, 5.35, 19.304], [5.11, 5.303, 17.63], [9.253, 1.635, 22.451], [5.716, 2.287, 13.394], [0.074, 0.186, 23.062], [7.176, 3.933, 19.79], [9.052, 1.826, 19.084], [6.695, -0.05, 21.608], [1.012, -0.156, 17.736], [2.226, 3.414, 15.395], [2.744, 7.184, 22.97], [1.555, 0.054, 21.541], [7.048, 9.951, 19.452], [1.161, 6.661, 21.763], [5.666, 8.605, 21.341], [0.135, 1.724, 20.928], [-0.084, 4.953, 21.095], [0.703, 8.63, 21.877], [5.825, 3.054, 15.929], [3.352, 3.458, 12.663], [4.282, 1.06, 12.024], [4.124, 5.306, 14.927], [1.809, 7.19, 14.37], [3.91, 10.224, 15.75], [6.341, 0.023, 17.725], [8.383, 5.817, 13.533], [2.117, 5.393, 15.652], [-0.118, 8.649, 17.326], [9.208, 9.828, 15.015], [9.407, 6.348, 11.943], [7.672, 5.249, 17.489], [7.419, 1.908, 14.632], [7.524, 8.884, 15.214], [5.252, 8.422, 10.124], [4.267, 3.22, 14.503], [2.688, 6.026, 12.165], [8.901, 3.152, 11.89], [7.493, 1.824, 17.762], [2.526, 5.589, 17.596]]}, "run_times": ["melt and quench of 2 cells with the learned potential PET-MAD, 64 runs (164 atoms): 1,986 to 5,424 s each on 4 vCPUs (AMD EPYC, Intel Xeon).", "r²SCAN relaxation, 128 runs (164 atoms): 110 to 802 s each on 16 vCPUs (AMD EPYC, Intel Xeon).", "HSE06 single point, 4 runs (164 atoms): 373 to 626 s each on 16 vCPUs (AMD EPYC, Intel Xeon)."]}